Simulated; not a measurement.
{"material": "amorphous Si₈₃Zr₁₇ oxynitride with 16% N", "family": "silicate glasses and oxynitrides", "design": {"base": "Si", "second": "Zr", "second_percent": 17, "third": null, "third_percent": 0, "fourth": null, "fourth_percent": 0, "nitrogen": 16}, "nominal_atomic_percent": {"N": 10.39, "O": 54.55, "Si": 29.1, "Zr": 5.96}, "method": "One cell of this glass, which learned potentials quenched from the melt and DFT then relaxed. One cell's values scatter about the glass's. Springs kept the hot anions from pairing. So fast a quench leaves more disorder than a real glass has, and the composition may really crystallise or unmix. VASP then calculated the cells in r²SCAN+rVV10 at one k-point, without spin. A cell counts as relaxed if no force is over 0.15 eV/Å. A learned potential proposes how the ions follow a strain or a field, and directions in which it slides are pinned. That can leave one cell's modulus a fifth too high. The moduli are Voigt's averages, an upper bound. Neighbours are counted within 1.32 times the cation's usual distance to its three nearest anions, and their means are over the cations. The mean bond length averages each kind of bond's median. The formation energy is from the elements' crystals and molecules, whose runs had their own cutoff and k-meshes, with no correction. The electrons' responses are plain r²SCAN's. The spectrum is of independent electrons on a finer mesh, with the empty bands raised by HSE06's shift. Tauc's line is fitted where α is 30,000 to 200,000 per cm, and no gap is given where it ends well below the cells' lowest transitions. The index is at 633 nm, from ε∞ in a finite field, with that spectrum's dispersion.", "check_against_measurements": {"summary": "Against measurements on dense films and bulk glasses of oxides and oxynitrides, this method's mean error, and its root-mean-square error in a change, were: density 1% low and 5% (45 cases); Young's modulus 18% low and 21% (29 cases); index 1% high and 3% (34 cases); dielectric constant κ 3% low and 37% (76 cases); Tauc gap 13% low and 23% (31 cases, and 1 with no value). Over amorphous materials of all sorts, they were 1% high and 2% for 50 bond lengths, and 1% high and 13% for 53 coordination numbers. No formation energy or thermal conductivity was compared.", "properties": {"density": {"bar": "met", "least_change_taken_as_resolved": "12%"}, "Young's modulus": {"bar": "missed, with an error in a change of 21% (23% among films), against a bar of 11% and 64% for predicting no change", "least_change_taken_as_resolved": "26%"}, "refractive index": {"bar": "missed, with an error in a change of 4.1% among films, against a bar of 3.5% and 19% for predicting no change", "least_change_taken_as_resolved": "7%"}, "dielectric constant κ": {"bar": "missed, with an error in a change of 37% (45% among films), against a bar of 15% and 90% for predicting no change", "least_change_taken_as_resolved": "57%"}, "Tauc gap": {"bar": "missed, with an error in a change of 23%, against a bar of 9% and 39% for predicting no change", "least_change_taken_as_resolved": "26%"}, "mean bond length": {"bar": "missed, with an error in a change of 2.7% among films, against a bar of 2% and 22% for predicting no change", "least_change_taken_as_resolved": "4%"}, "mean coordination number": {"bar": "missed, with an error in a change of 13% (15% among films), against a bar of 10% and 69% for predicting no change", "least_change_taken_as_resolved": "17%"}}}, "atoms_in_the_cell": {"N": 10, "O": 55, "Si": 29, "Zr": 6}, "density_g_per_cm3": 2.981, "youngs_modulus_gpa": 82.233, "mean_coordination": 4.143, "mean_bond_length_angstrom": 1.722, "formation_energy_ev_per_atom": -2.696, "static_dielectric_constant": 6.364, "refractive_index": 1.703, "tauc_gap_ev": 5.004, "bulk_modulus_gpa": 45.249, "shear_modulus_gpa": 34.347, "electronic_dielectric_constant": 2.839, "hse06_gap_between_levels_at_gamma_ev": 3.753, "failures": [], "structure_from_the_learned_potential": {"cubic_cell_side_angstrom": 11.027, "positions_angstrom": {"N": [[7.004, 4.126, 8.159], [5.58, 1.115, 4.203], [2.912, 2.24, 10.875], [8.505, 5.906, 7.384], [2.228, 0.923, 8.213], [2.721, 7.553, 9.961], [4.989, 5.951, 9.871], [0.519, 3.866, 0.62], [9.58, 9.847, 0.894], [4.785, 9.437, 4.703]], "O": [[0.862, 2.917, 9.197], [5.477, 3.495, 2.221], [8.053, 8.789, 7.617], [6.64, 7.87, 3.347], [2.564, 3.185, 2.355], [4.069, 8.204, 2.255], [3.767, 4.849, 6.694], [10.477, 3.498, 4.829], [6.648, 10.565, 6.421], [1.872, 4.51, 4.723], [5.907, 10.063, 2.287], [9.914, 6.033, 0.757], [0.805, 0.581, 10.462], [7.953, 3.886, 5.435], [2.946, 5.157, 0.576], [7.974, 3.686, 1.622], [0.879, 8.521, 1.636], [9.646, 10.033, 5.732], [5.84, 9.665, 8.828], [3.043, 10.474, 0.493], [8.755, 2.081, 3.557], [7.606, 6.425, 9.837], [8.426, 7.585, 5.28], [8.988, 1.686, 6.194], [10.916, 10.084, 3.474], [2.962, 2.47, 5.9], [4.367, 1.132, 1.975], [2.848, 4.768, 9.128], [6.44, 5.766, 1.082], [5.801, 8.041, 6.7], [4.201, 0.292, 6.448], [5.237, 0.494, 10.704], [0.03, 5.503, 3.096], [10.939, 5.96, 5.63], [10.565, 0.132, 8.202], [8.163, 11.008, 9.396], [9.445, 1.698, 0.889], [6.246, 8.254, 0.075], [1.256, 4.216, 7.158], [9.21, 4.374, 9.893], [1.364, 9.385, 8.451], [10.298, 7.849, 7.26], [9.553, 7.852, 2.796], [8.432, 5.86, 3.181], [1.056, 10.761, 6.047], [4.003, 6.956, 5.174], [1.676, 6.954, 7.421], [3.462, 8.669, 7.235], [4.501, 4.548, 4.288], [4.448, 2.388, 8.077], [0.783, 8.364, 5.231], [7.099, 1.153, 1.769], [0.351, 5.501, 9.476], [6.11, 3.46, 10.768], [6.191, 5.624, 5.938]], "Si": [[0.087, 9.84, 5.075], [6.492, 9.244, 7.462], [9.036, 2.771, 4.991], [1.286, 4.406, 8.758], [5.285, 8.802, 3.139], [1.731, 1.664, 9.735], [10.544, 4.839, 10.786], [8.1, 7.351, 3.736], [8.786, 7.48, 6.879], [0.291, 4.832, 4.545], [2.372, 8.121, 8.356], [6.485, 4.146, 1.165], [8.391, 2.165, 1.976], [1.069, 10.8, 7.7], [3.466, 1.504, 7.198], [3.347, 5.946, 10.21], [2.132, 3.671, 0.865], [8.16, 5.185, 8.954], [4.377, 8.307, 5.954], [9.813, 6.159, 2.335], [5.829, 0.629, 2.612], [0.481, 7.254, 6.378], [4.666, 5.516, 5.505], [5.33, 10.96, 5.357], [6.268, 6.666, 10.74], [7.399, 4.81, 6.636], [2.47, 4.016, 6.142], [3.845, 0.887, 0.419], [10.499, 9.226, 2.11]], "Zr": [[8.844, 0.036, 7.201], [5.205, 3.92, 9.112], [6.645, 10.159, 10.558], [9.891, 0.269, 10.645], [2.671, 8.619, 0.847], [4.141, 2.852, 3.437]]}}, "structure_relaxed_by_dft": {"cubic_cell_side_angstrom": 10.988, "positions_angstrom": {"N": [[6.97, 4.117, 8.12], [5.619, 1.11, 4.193], [2.915, 2.227, 10.837], [8.482, 5.888, 7.354], [2.222, 0.912, 8.176], [2.699, 7.528, 9.926], [4.976, 5.931, 9.844], [0.519, 3.866, 0.624], [9.422, 9.82, 0.867], [4.773, 9.409, 4.675]], "O": [[0.841, 2.883, 9.165], [5.503, 3.447, 2.255], [8.027, 8.761, 7.623], [6.59, 7.81, 3.332], [2.563, 3.156, 2.358], [4.029, 8.171, 2.247], [3.782, 4.837, 6.673], [10.453, 3.488, 4.773], [6.622, 10.525, 6.432], [1.877, 4.527, 4.698], [5.908, 10.019, 2.268], [9.85, 6.024, 0.74], [0.833, 0.539, 10.443], [7.92, 3.871, 5.393], [2.946, 5.145, 0.594], [7.986, 3.669, 1.607], [0.804, 8.523, 1.59], [9.585, 10.001, 5.728], [5.832, 9.614, 8.865], [3.053, 10.434, 0.489], [8.733, 2.04, 3.543], [7.588, 6.402, 9.807], [8.386, 7.575, 5.267], [8.981, 1.7, 6.184], [10.815, 10.067, 3.44], [2.967, 2.464, 5.862], [4.364, 1.12, 1.987], [2.831, 4.744, 9.105], [6.429, 5.741, 1.104], [5.767, 8.012, 6.702], [4.185, 0.283, 6.406], [5.255, 0.503, 10.684], [0.046, 5.521, 3.066], [10.886, 5.939, 5.611], [10.523, 0.148, 8.172], [8.137, 0.003, 9.37], [9.486, 1.699, 0.886], [6.233, 8.215, 0.124], [1.263, 4.185, 7.129], [9.167, 4.328, 9.858], [1.333, 9.348, 8.408], [10.273, 7.84, 7.239], [9.474, 7.828, 2.771], [8.406, 5.811, 3.195], [1.039, 10.74, 5.999], [3.979, 6.942, 5.147], [1.685, 6.924, 7.374], [3.435, 8.672, 7.201], [4.472, 4.535, 4.259], [4.443, 2.373, 8.044], [0.757, 8.342, 5.182], [7.112, 1.131, 1.731], [0.327, 5.481, 9.428], [6.095, 3.448, 10.741], [6.192, 5.634, 5.881]], "Si": [[0.051, 9.818, 5.039], [6.458, 9.204, 7.487], [9.015, 2.761, 4.962], [1.269, 4.374, 8.73], [5.258, 8.765, 3.12], [1.733, 1.642, 9.704], [10.495, 4.818, 10.75], [8.048, 7.305, 3.734], [8.759, 7.466, 6.864], [0.296, 4.833, 4.51], [2.36, 8.098, 8.324], [6.481, 4.12, 1.184], [8.403, 2.144, 1.956], [1.056, 10.766, 7.655], [3.458, 1.49, 7.165], [3.335, 5.929, 10.182], [2.12, 3.664, 0.878], [8.132, 5.16, 8.917], [4.356, 8.294, 5.929], [9.764, 6.142, 2.318], [5.845, 0.629, 2.6], [0.48, 7.237, 6.345], [4.662, 5.512, 5.466], [5.338, 10.922, 5.337], [6.256, 6.635, 10.72], [7.376, 4.798, 6.599], [2.478, 4.016, 6.109], [3.857, 0.888, 0.423], [10.381, 9.214, 2.076]], "Zr": [[8.783, 0.055, 7.198], [5.181, 3.9, 9.09], [6.675, 10.118, 10.6], [9.868, 0.27, 10.579], [2.631, 8.591, 0.842], [4.129, 2.813, 3.454]]}}, "run_times": ["melt and quench on the learned potential PET-MAD-S 1.6 (with VASP's single points, to correct its pressure), 6 runs (97 to 100 atoms): 4,090 to 4,851 s each on 4 vCPUs (Intel Xeon).", "r²SCAN+rVV10 relaxation in VASP, 6 runs (97 to 100 atoms): 216 to 1,030 s each on 16 vCPUs (AMD EPYC, Intel Xeon).", "r²SCAN response to a field in VASP, 4 runs (97 to 100 atoms): 835 to 1,590 s each on 16 vCPUs (AMD EPYC, Intel Xeon).", "r²SCAN+rVV10 force constants in VASP, 4 runs (97 to 100 atoms): 468 to 809 s each on 16 vCPUs (AMD EPYC).", "r²SCAN+rVV10 elastic constants in VASP, 6 runs (97 to 100 atoms): 636 to 1,233 s each on 16 vCPUs (AMD EPYC, Intel Xeon).", "HSE06 levels in VASP, 4 runs (97 to 100 atoms): 99 to 171 s each on 16 vCPUs (Intel Xeon).", "r²SCAN optical spectrum in VASP, 4 runs (97 to 100 atoms): 417 to 879 s each on 16 vCPUs (AMD EPYC, Intel Xeon).", "r²SCAN response to a field in VASP (again, by damped steps, as the Born charges had missed their sum rule), 2 runs (97 atoms): 1,877 to 2,568 s each on 16 vCPUs (AMD EPYC, Intel Xeon)."]}